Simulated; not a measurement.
{"formula": "AgPd(SO4)2", "space_group": "C2/m", "property": "refractive index and optical absorption", "method": {"name": "r²SCAN by independent particles, moved to HSE06's gap, without excitons, local fields, phonons or spin–orbit coupling", "program": "dft", "known_error": "We have no test on magnets, and in our tests on 54 other crystals with direct gaps over 1.2 eV, it missed the refractive index measured below the gap by 3% on average."}, "notes": ["The onsets share the error of HSE06's gap. In our one test on a magnet of a 4d or 5d metal HSE06's gap was about 2 eV wider than the measured one, and in 44 magnetic insulators of 3d metals it missed by 0.7 eV on average.", "The remaining notes are on the crystal's structure and ground state.", "r²SCAN can choose the wrong magnetic order, or give one to a crystal that really has none."], "caution": "Some of these results are doubtful; see the notes after them.", "values": {"refractive_index_at_long_wavelengths": 2.56, "electronic_permittivity": 6.53, "refractive_index_at_589_nm": 2.26, "refractive_index_at_589_nm_by_polarisation": {"at 40° from a": 2.4, "at 38° from c": 2.18, "along b": 2.36}, "birefringence_at_long_wavelengths": 0.941, "birefringence_at_589_nm": 0.216, "abbe_number": null, "onset_of_direct_absorption_at_1_per_μm_eV": 1.31, "onset_above_band_gap_eV": 0.08, "onset_of_direct_absorption_at_10_per_μm_eV": 1.31, "direct_absorption_at_589_nm_per_μm": 41, "efficiency_of_an_ideal_solar_cell_0.5_μm_thick_by_direct_absorption_percent": 30.6}, "structure": {"cell": {"a": 8.281, "b": 5.158, "c": 7.241, "beta": 88.09}, "sites": [["Ag", "2a", 0, 0, 0], ["Pd", "2c", 0, 0, 0.5], ["S", "4i", 0.3614, 0, 0.7185], ["O", "4i", 0.2643, 0, 0.5548], ["O", "4i", 0.2767, 0, 0.8966], ["O", "8j", 0.0286, 0.2629, 0.2872]], "relaxed_in": "r²SCAN", "starting_structure": "a calculated one, made by putting other elements into a structure from the Materials Project or the Crystallography Open Database and relaxing it with the learned potential PET-OMat"}, "ground_state": {"method": "r²SCAN", "program": "dft", "energy_above_hull_meV_per_atom": 0, "magnetic_order": "antiferromagnetic"}, "notes_on_the_results": {"notes": ["Every transition is moved up by 0.81 eV, which makes the least direct gap 1.31 eV, as in HSE06. The band gap in HSE06 is 1.23 eV, and without phonons nothing is absorbed between the two.", "The transition across r²SCAN's least direct gap is weak: its Kane energy 2|p|²/m is 0.30 eV, as a mean over polarisations. No transition at that point up to 3.0 eV higher has a mean Kane energy of 1 eV. But absorption is strong just above that gap, so the transition across the least direct gap doesn't describe the edge.", "Some polarisation reaches 1 per μm at 1.31 eV, and at 1.40 eV all of them do, a spread of 0.10 eV. The first polarisation lies at 42° from a and the last at 41° from c, 89° apart.", "Up to 8 eV, the mean ε₂, smoothed, has peaks of 8.2 at 1.4 eV, 8.1 at 2.1 eV, 2.5 at 3.9 eV and 1.8 at 5.6 eV.", "Light of 589 nm lies above the direct gap, so the index there is the real part of a complex one, which we haven't tested and which can change fast with the wavelength. The mean index doesn't rise from 656 nm to 486, where it is 2.84 and 1.48, so it has no Abbe number.", "Sunlight (AM1.5G) offers 38.6 mA/cm² above the band gap of 1.23 eV, of which a film 500 nm thick on a mirror, with no reflection at its front, absorbs 35.7 by direct transitions. With only the radiative loss of a perfect absorber with that gap, a film's efficiency would be 30.6%. That is as uncertain as the absorption near the edge.", "The shift exceeds the gap that it corrects, so the strength of the absorption near the edge is uncertain. Where that absorption is strong, the index is uncertain too, even at long wavelengths. In a magnet one shift for all transitions is crude, and those within an ion's own shell, which colour many such crystals, are missing.", "HSE06 can hold up moments and open a false gap in a compound of a 4d or 5d metal that is really a metal, as many ruthenates and molybdates are.", "The remaining notes are on the crystal's structure and ground state.", "Without a U, the gap in r²SCAN of a compound with moments on an open d shell can be several times too narrow."]}, "run_times": {"this_property": ["HSE06 single point with band energies (24 atoms, 36 k-points, bands at 5 k-points, spin-polarised): 88 s on 16 vCPUs (AMD EPYC).", "r²SCAN single point with independent-particle optics, 2 runs (24 atoms, 288 k-points, spin-polarised): 2.7 min (1 k-point for the optics, 41 empty bands) and 24 min (79 empty bands) on 16 vCPUs (AMD EPYC).", "Together these used 7.4 vCPU-hours."]}}